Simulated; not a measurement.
{"formula": "Mg3Sc4S8", "space_group": "C2/m", "property": "band gap", "method": {"name": "HSE06, without phonons or spin–orbit coupling", "program": "dft", "known_error": "In our tests HSE06 closed several narrow gaps, of up to 0.3 eV, and an optical one of 0.75 eV. A zero can also be false where the real crystal has a lower symmetry."}, "notes": ["The calculation keeps the crystal's symmetry, so it could miss a gap that needs orbitals or charges to order, or atoms to pair."], "values": {"band_gap_eV": 0.0}, "structure": {"cell": {"a": 10.39, "b": 10.378, "c": 7.352, "beta": 134.74}, "sites": [["Mg", "2a", 0, 0, 0], ["Mg", "4e", 0.25, 0.25, 0], ["Sc", "2b", 0, 0.5, 0], ["Sc", "2d", 0, 0.5, 0.5], ["Sc", "4f", 0.25, 0.25, 0.5], ["S", "4g", 0, 0.2482, 0], ["S", "4h", 0, 0.2509, 0.5], ["S", "4i", 0.2501, 0, 0.4989], ["S", "4i", 0.2532, 0, 0.0072]], "relaxed_in": "r²SCAN", "starting_structure": "a calculated one from the Alexandria database"}, "ground_state": {"method": "r²SCAN", "program": "dft", "energy_above_hull_meV_per_atom": 50, "band_gap_eV": 0.0, "magnetic_order": "none"}, "run_times": {"this_property": ["HSE06 single point with band energies (15 atoms, 60 k-points, bands at 10 k-points): 29 s on 16 vCPUs (AMD EPYC)."]}}